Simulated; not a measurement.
{"formula": "MgBe2S3", "space_group": "Cc", "property": "surface energy and band edges", "of": {"face": "(3 3 -1)", "terminations": ["S, with MgBe2S at 0.15 Å beneath it as cut", "S, with MgBe2S at 0.19 Å beneath it as cut"]}, "method": {"name": "r²SCAN on a slab, with HSE06 for the band edges that are marked so", "program": "dft", "known_error": "In our tests on ten faces, ionisation energies were on average 0.4 eV off in HSE06 and 0.8 in r²SCAN, and up to 1.1 and 1.7 too low (MgO), and seven faces' affinities 0.3 and 0.4 eV off on average, and up to 0.9 and 1.2; the surface energy is untested."}, "notes": ["The cut breaks 7.2 Be–S (2.10 to 2.18 Å) and 3.6 Mg–S (2.41 to 2.43 Å) bonds per nm², for the two new faces together.", "The slab's two sides differ, so its energy and stress are their means, and any pair of numbers is in the order of the terminations.", "The slab is bare and stoichiometric. A learned potential (PET-OMat) chose its cut and starting positions, from which r²SCAN relaxed it, with its middle held. A reconstruction may have been missed.", "The remaining notes are on the crystal's structure and ground state.", "The gap in r²SCAN is typically 20 to 30% too narrow, by our tests."], "structure": {"cell": {"a": 6.264, "b": 10.977, "c": 6.203, "beta": 108.31}, "sites": [["Mg", "4a", 0, 0.0883, 0], ["Be", "4a", 0.0028, 0.4168, 0.994], ["Be", "4a", 0.4956, 0.243, 0.9931], ["S", "4a", 0.3538, 0.3978, 0.0944], ["S", "4a", 0.3583, 0.2302, 0.627], ["S", "4a", 0.4072, 0.0803, 0.1303]], "relaxed_in": "r²SCAN", "starting_structure": "a calculated one from the Alexandria database", "slab": {"atoms": 108, "thickness_A": 16.3, "surface_cell": {"a": 6.32, "b": 17.67, "gamma": 90.7}}}, "values": {"mean_surface_energy_J_per_m2": 0.62, "ionisation_energy_eV": [6.65, 6.6], "electron_affinity_eV": [3.05, 3.0], "ionisation_energy_hse06_eV": [7.03, 6.98], "electron_affinity_hse06_eV": [2.92, 2.87], "mean_tensile_surface_stress_averaged_over_directions_N_per_m": 0.3, "outer_atoms_move_out_from_slab_middle_A": [{"S": 0.04}, {"S": {"least": 0.01, "greatest": 0.13}}]}, "ground_state": {"method": "r²SCAN", "program": "dft", "energy_above_hull_meV_per_atom": 66, "magnetic_order": "none"}, "run_times": {"this_property": ["The learned potential PET-OMat, first guess at the structure, which DFT may not use (12 atoms): 12 s on 4 vCPUs (AMD EPYC).", "The learned potential PET-OMat, screening and relaxations of candidate slabs, 4 runs (at most 128 atoms): from 49 s (1 face) to 6.5 min (14 faces) on 16 vCPUs (AMD EPYC), summing to 10 min.", "r²SCAN relaxation in a fixed cell, 4 runs (cell with vacuum): from 9 s (24 atoms, 9 k-points, 4 steps) to 34 s (108 atoms, 3 k-points, 4 steps) on 16 vCPUs (AMD EPYC), summing to 82 s.", "r²SCAN single point, 6 runs: from 9 s (12 atoms, 56 k-points) to 26 s (24 atoms, 45 k-points) on 4 vCPUs (AMD EPYC), summing to 1.7 min.", "r²SCAN single point, 9 runs: from 12 s (72 atoms, 2 k-points, cell with vacuum) to 2.0 min (72 atoms, 42 k-points, cell with vacuum) on 16 vCPUs (AMD EPYC), summing to 6.2 min.", "r²SCAN single point with band energies, 2 runs (cell with vacuum): 27 s (36 atoms, 16 k-points, bands at 20 k-points) and 2.5 min (108 atoms, 8 k-points, bands at 17 k-points) on 16 vCPUs (AMD EPYC).", "r²SCAN single point with band energies, 2 runs (12 atoms, bands at 1 k-point): 6 s (36 k-points) and 7 s (3×3×3 k-mesh) on 4 vCPUs (AMD EPYC).", "HSE06 single point with band energies (12 atoms, 3×3×3 k-mesh, bands at 2 k-points): 9 s on 16 vCPUs (AMD EPYC).", "HSE06 single point, 2 runs (cell with vacuum): 16 s (24 atoms, 4 k-points) and 54 s (72 atoms, 2 k-points) on 16 vCPUs (AMD EPYC).", "Together these used 5.9 vCPU-hours.", "These runs were for 4 cuts of its faces together."]}}